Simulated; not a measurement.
{"formula": "Ag8ZnAl4", "space_group": "C2/m", "property": "optical response and colour of a metal", "method": {"name": "r²SCAN", "program": "dft", "known_error": "In our tests on 21 metals, its reflectance near 633 nm missed the measured one by 4 percentage points in the median, but by 19 to 28 in copper, TiN and AuAl₂, and in an earlier test by 38 in VN."}, "notes": ["The spectrum is that of independent particles, without local fields or spin–orbit coupling. The free electrons' damping isn't calculated, but taken as 0.1 eV. The transitions between bands are smeared by 0.1 eV, and their lifetimes, which would smooth peaks and dips, are left out.", "A reflectance is a flat surface's at normal incidence, and the colour is that of its mirror reflection in daylight. They and ε are means over polarisations. The film is free-standing and has that mean ε, and the sunlight is AM1.5G. The sphere is far smaller than the wavelength, and a value for a range is a mean over photon energy.", "r²SCAN puts the filled d bands of Ag too high, so any transitions from them begin too low, in a true metal by some tenths of an eV.", "The lowest plasmon is taken as the first energy at which ε₁ rises through zero with an ε₂ under 2, or under 5 if that zero is sharp."], "values": {"unscreened_plasma_energy_of_free_electrons_eV": 7.14, "least_unscreened_plasma_energy_over_polarisations_eV": 6.5, "polarisation_of_plasmon_and_onset": "in the direction in which the crystal conducts best", "lowest_plasmon_eV": null, "interband_onset_eV": null, "reflectance_percent": {"450 nm": 68, "550 nm": 70, "633 nm": 71, "650 nm": 71}, "permittivity_at_633_nm": {"ε1": -15, "ε2": 18}, "interband_ε2": {"0.5 eV": 72, "0.75 eV": 37, "1 eV": 24, "1.25 eV": 22, "1.5 eV": 19, "2 eV": 17, "3 eV": 8.4, "5 eV": 3.8}, "plasmonic_quality_−ε1/ε2_at_633_nm": 0.83, "colour_CIELAB": {"L*": 87, "a*": 0, "b*": 2, "C*": 2}, "sunlight_absorbed_by_an_opaque_piece_percent": 23, "daylight_through_a_10_nm_film_percent": 23, "width_of_hyperbolic_range_eV": 0.0, "absorption_of_a_small_sphere_in_water_um2_per_um3": {"400 to 700 nm": 15, "700 to 1350 nm": 3.2}, "mean_interband_ε2_from_800_to_2500_nm": 31}, "structure": {"cell": {"a": 9.034, "b": 3.993, "c": 11.753, "beta": 93.45}, "sites": [["Ag", "4i", 0.0659, 0, 0.7742], ["Ag", "4i", 0.2411, 0, 0.3119], ["Ag", "4i", 0.3113, 0, 0.0738], ["Ag", "4i", 0.4502, 0, 0.6109], ["Zn", "2a", 0, 0, 0], ["Al", "4i", 0.1497, 0, 0.542], ["Al", "4i", 0.3794, 0, 0.8445]], "relaxed_in": "r²SCAN", "starting_structure": "a calculated one from the Alexandria database"}, "ground_state": {"method": "r²SCAN", "program": "dft", "energy_above_hull_meV_per_atom": 29, "magnetic_order": "none"}, "notes_on_the_results": {"notes": ["The free electrons' plasma energy is 7.14 eV (7.5 along b, 7.4 nearly perpendicular to the ab plane and 6.5 at 7° from a). The plasmon is given for light polarised in the direction in which the crystal conducts best. That polarisation's ε₁ first rises through zero at 9.34 eV, but with an ε₂ of 2.0 that is too damped to count as a plasmon. With such a loss a zero counts only if its width is under a fifth of its energy, and this one's width is more than that energy. That polarisation has no plasmon up to 21 eV.", "For light polarised in the direction in which the crystal conducts best, the ε₂ of the transitions between bands is already over 1 at 0.3 eV, the lowest energy that is looked at, so no onset is given.", "At 633 nm, depending on the polarisation, the reflectance runs from 67 to 75%, a contrast of 7 points by the unrounded values.", "The absorption of a small sphere of it in water has no strong, clear peak between 0.5 and 5 eV, but rises to 132 μm² per μm³ by 5 eV. The sphere's plasmon needs ε₁ near −3.5 and a small ε₂."]}, "run_times": {"this_property": ["r²SCAN single point with independent-particle optics (13 atoms, 288 k-points, 144-point k-mesh for the optics, 154 bands, k·p interpolation between the k-points): 55 s on 16 vCPUs (AMD EPYC)."]}}